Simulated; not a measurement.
{"formula": "CoC2O4·4H2O", "space_group": "P-1", "property": "altermagnetism and spin splitting", "method": {"name": "r²SCAN+U+rVV10 (U = 2.3 eV on Co)", "program": "dft", "known_error": "Its classing of a given order agreed with a second analysis for all 137 antiferromagnets in our tests, so it is as sure as the calculated order and structure."}, "notes": ["The remaining notes are on the crystal's structure and ground state.", "In our tests on oxides, the gap in r²SCAN with a U missed measured ones by 0.5 eV on average, and was about as often too wide as too narrow.", "r²SCAN+U+rVV10 can choose the wrong magnetic order, or give one to a crystal that really has none."], "structure": {"cell": {"a": 5.989, "b": 8.63, "c": 10.998, "alpha": 68.26, "beta": 80.62, "gamma": 72.47}, "sites": [["Co", "1a", 0, 0, 0], ["Co", "2i", 0.0158, 0.3549, 0.3162], ["H", "2i", 0.2329, 0.5589, 0.1293], ["H", "2i", 0.3153, 0.8207, 0.601], ["H", "2i", 0.3035, 0.7785, 0.2826], ["H", "2i", 0.3135, 0.4023, 0.933], ["H", "2i", 0.3108, 0.0516, 0.8001], ["H", "2i", 0.3072, 0.0952, 0.5898], ["H", "2i", 0.3326, 0.5242, 0.2622], ["H", "2i", 0.3159, 0.7238, 0.4996], ["H", "2i", 0.3448, 0.1427, 0.9002], ["H", "2i", 0.4627, 0.3552, 0.6591], ["H", "2i", 0.4701, 0.7457, -0.0019], ["H", "2i", 0.4695, 0.0432, 0.3402], ["C", "2i", 0.061, 0.735, 0.8927], ["C", "2i", 0.0913, 0.4185, 0.5385], ["C", "2i", 0.1058, 0.1025, 0.1964], ["O", "2i", 0.1158, 0.6027, 0.8611], ["O", "2i", 0.1309, 0.7475, 0.9898], ["O", "2i", 0.1512, 0.4152, 0.6435], ["O", "2i", 0.1579, 0.9679, 0.1675], ["O", "2i", 0.1667, 0.3005, 0.4896], ["O", "2i", 0.1752, 0.1169, 0.2926], ["O", "2i", 0.2761, 0.7247, 0.5894], ["O", "2i", 0.2845, 0.4675, 0.2122], ["O", "2i", 0.2917, 0.0503, 0.8902], ["O", "2i", 0.3612, 0.9799, 0.6553], ["O", "2i", 0.3665, 0.6675, 0.3513], ["O", "2i", 0.3814, 0.2774, 0.9663]], "relaxed_in": "r²SCAN+U+rVV10 (U = 2.3 eV on Co)", "starting_structure": "a calculated one from the Materials Project"}, "values": {"is_altermagnet": false, "largest_spin_moment_within_a_sphere_μB": 2.62}, "ground_state": {"method": "r²SCAN+U+rVV10", "program": "dft", "energy_above_hull_meV_per_atom": 29, "magnetic_order": "antiferromagnetic"}, "notes_on_the_results": {"notes": ["In the calculated order, spins are opposed in all of the Co1–Co2 pairs at 5.34 Å and in all of the Co2–Co2 pairs at 5.44 Å. An element's sites are numbered as they come in the structure. The real crystal's pattern can be another.", "It isn't an altermagnet, since a translation takes one spin's atoms to the other's, which makes the two spins' bands the same at every k-point. None of the orders that were searched is one."]}}